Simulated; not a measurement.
{"formula": "Ca4Bi6O13", "space_group": "Amm2", "property": "phonon spectrum", "method": {"name": "harmonic phonons by finite displacements in r²SCAN", "program": "The DFT code for the forces and phonopy 4.13 for the interpolation, with our own scripts for the force constants and sums", "known_error": "In our tests of r²SCAN on insulators without moments, the highest optical frequency at Γ, without any longitudinal shift, was typically 1.3% from the measured one (91 crystals) and the entropy at 298 K 1.2% (62), with nine in ten within about 6 and 4%, but one soft polar mode was 30% too low."}, "notes": ["The force constants are from frozen waves at 6 distinct wavevectors, on a superlattice that is at least 11 Å across.", "The LO–TO splitting is from Born charges and ε∞ found by perturbation theory with r²SCAN.", "The optical frequencies at Γ are without the shift of the longitudinal modes.", "The sums over the modes are given whether or not the crystal survives to each temperature, and leave out anharmonicity and thermal expansion.", "An instability between the calculated wavevectors could be missed, as could a weak one to a uniform strain.", "The Debye temperature is that of a Debye spectrum with the same mean frequency, and can lie far from the usual one, which rests on the sound waves.", "The dispersion's lines are in the reciprocal axes of the conventional cell, and run from Γ up to the wave that doubles the primitive cell. A point with * is interpolated, which is least sure for the lowest branches, and can make a real mode imaginary. At ζ = 0 the longitudinal modes have their shift for that direction.", "Wavevectors q are in the reciprocal axes of the conventional cell. After ≡ comes the shortest equivalent one.", "The vibrations are calculated without spin–orbit coupling, which can shift them with such heavy atoms.", "The remaining notes are on the crystal's structure and ground state.", "With spin–orbit coupling a gap in r²SCAN is usually too narrow, so it needn't be nearer the real one than the gap without."], "structure": {"cell": {"a": 7.229, "b": 17.473, "c": 5.935}, "sites": [["Ca", "8f", 0.2469, 0.2147, 0], ["Bi", "4c", 0.2723, 0, 0.0707], ["Bi", "4d", 0, 0.1118, 0.5495], ["Bi", "4e", 0.5, 0.1136, 0.558], ["O", "2a", 0, 0, 0.168], ["O", "4d", 0, 0.217, 0.7156], ["O", "4e", 0.5, 0.2203, 0.706], ["O", "8f", 0.2433, 0.1536, 0.3559], ["O", "8f", 0.267, 0.0895, 0.8401]], "relaxed_in": "r²SCAN", "starting_structure": "a calculated one from the Materials Project"}, "values": {"has_imaginary_modes": false, "highest_frequency_cm-1": 732, "optical_frequencies_at_gamma_cm-1": [44, 47, 55, 58, 61, 66, 75, 85, 94, 97, 100, 109, 111, 113, 113, 120, 126, 140, 156, 168, 173, 195, 195, 204, 205, 206, 208, 214, 218, 235, 236, 243, 248, 249, 273, 274, 274, 282, 294, 295, 304, 305, 306, 316, 320, 333, 334, 347, 347, 354, 374, 396, 398, 425, 441, 442, 462, 508, 529, 540, 549, 556, 583, 588, 588, 669], "highest_longitudinal_frequency_at_gamma_cm-1": 714, "frequencies_at_zone_boundary_cm-1": {"q = (0, 0, 1) ≡ (0, 1, 0)": [19, 35, 41, 44, 47, 48, 62, 65, 67, 69, 71, 82, 92, 106, 111, 118, 120, 122, 124, 127, 137, 146, 171, 182, 188, 189, 199, 205, 209, 210, 216, 218, 237, 238, 246, 258, 259, 271, 274, 275, 276, 294, 296, 300, 303, 309, 316, 320, 331, 334, 343, 352, 376, 396, 398, 419, 421, 428, 447, 468, 520, 536, 543, 567, 577, 584, 591, 620, 669], "q = (1/2, 0, 1) ≡ (1/2, 1, 0)": [33, 55, 56, 57, 67, 70, 70, 72, 77, 84, 88, 92, 101, 104, 109, 109, 112, 114, 123, 160, 161, 167, 173, 185, 190, 201, 204, 213, 214, 220, 222, 224, 224, 235, 236, 248, 249, 250, 261, 273, 274, 280, 295, 299, 300, 315, 323, 324, 354, 357, 357, 376, 381, 387, 389, 394, 417, 425, 434, 445, 533, 544, 558, 561, 565, 574, 576, 588, 730], "q = (1/2, 0, 0)": [36, 40, 50, 52, 70, 76, 78, 80, 82, 84, 87, 92, 100, 100, 106, 108, 109, 114, 130, 158, 160, 166, 173, 192, 193, 201, 204, 211, 214, 219, 221, 228, 228, 236, 237, 238, 246, 258, 275, 276, 276, 282, 287, 288, 307, 317, 327, 335, 342, 352, 361, 367, 369, 374, 411, 419, 431, 432, 450, 459, 516, 519, 560, 563, 565, 571, 574, 580, 732], "q = (0, 1/2, 1/2)": [38, 41, 46, 48, 55, 59, 60, 69, 72, 74, 84, 87, 89, 104, 108, 112, 116, 123, 125, 127, 133, 158, 174, 175, 177, 180, 183, 202, 217, 223, 227, 231, 237, 239, 239, 241, 249, 262, 264, 280, 291, 293, 301, 302, 306, 319, 319, 331, 333, 338, 355, 363, 366, 372, 394, 407, 423, 429, 438, 478, 514, 534, 549, 554, 558, 570, 578, 634, 669], "q = (1/2, 1/2, 1/2)": [53, 57, 64, 65, 72, 78, 81, 90, 91, 94, 95, 95, 97, 100, 102, 103, 115, 120, 122, 166, 169, 170, 176, 189, 189, 190, 191, 208, 217, 223, 231, 233, 235, 240, 244, 246, 259, 259, 262, 265, 271, 279, 287, 290, 294, 305, 308, 320, 340, 344, 347, 353, 381, 381, 392, 394, 426, 434, 440, 472, 532, 534, 549, 552, 556, 571, 586, 590, 724]}, "dispersion_cm-1": {"(ζ, 0, 0)": {"ζ = 0": [0, 0, 0, 44, 52, 55, 61, 66, 75, 76, 85, 94, 97, 100, 109, 111, 113, 113, 126, 127, 141, 157, 168, 173, 195, 202, 204, 205, 208, 214, 217, 235, 236, 243, 248, 249, 268, 273, 274, 274, 282, 295, 304, 305, 306, 315, 319, 333, 333, 340, 347, 354, 364, 396, 398, 421, 425, 441, 444, 462, 508, 529, 549, 551, 556, 583, 588, 588, 714], "ζ = 1/4*": [16, 22, 49, 51, 61, 63, 67, 75, 80, 82, 86, 90, 90, 98, 98, 110, 117, 118, 136, 140, 148, 158, 172, 184, 195, 202, 205, 207, 214, 217, 220, 231, 231, 236, 241, 251, 259, 263, 272, 275, 281, 284, 295, 299, 308, 317, 326, 330, 338, 348, 352, 357, 366, 388, 406, 419, 431, 437, 444, 462, 511, 526, 554, 555, 559, 578, 583, 584, 723], "ζ = 1/2": [36, 40, 50, 52, 70, 76, 78, 80, 82, 84, 87, 92, 100, 100, 106, 108, 109, 114, 130, 158, 160, 166, 173, 192, 193, 201, 204, 211, 214, 219, 221, 228, 228, 236, 237, 238, 246, 258, 275, 276, 276, 282, 287, 288, 307, 317, 327, 335, 342, 352, 361, 367, 369, 374, 411, 419, 431, 432, 450, 459, 516, 519, 560, 563, 565, 571, 574, 580, 732]}, "(0, ζ, 0)": {"ζ = 0": [0, 0, 0, 44, 47, 58, 61, 63, 66, 76, 85, 96, 97, 108, 109, 111, 113, 113, 120, 126, 140, 156, 168, 173, 195, 199, 204, 205, 206, 208, 214, 218, 235, 236, 245, 248, 249, 273, 274, 281, 282, 294, 295, 304, 306, 307, 315, 320, 333, 334, 347, 347, 374, 388, 398, 416, 425, 442, 462, 466, 508, 540, 549, 556, 578, 583, 588, 622, 669], "ζ = 1/2*": [13, 20, 32, 43, 47, 53, 62, 65, 66, 71, 80, 89, 95, 106, 113, 115, 116, 118, 118, 126, 139, 151, 173, 174, 191, 193, 202, 205, 210, 211, 213, 218, 234, 240, 244, 253, 253, 271, 275, 278, 281, 293, 297, 301, 306, 310, 311, 327, 327, 334, 345, 350, 375, 392, 398, 419, 423, 435, 455, 467, 514, 538, 545, 563, 578, 584, 589, 621, 669], "ζ = 1": [19, 35, 41, 44, 47, 48, 62, 65, 67, 69, 71, 82, 92, 106, 111, 118, 120, 122, 124, 127, 137, 146, 171, 182, 188, 189, 199, 205, 209, 210, 216, 218, 237, 238, 246, 258, 259, 271, 274, 275, 276, 294, 296, 300, 303, 309, 316, 320, 331, 334, 343, 352, 376, 396, 398, 419, 421, 428, 447, 468, 520, 536, 543, 567, 577, 584, 591, 620, 669]}, "(0, 0, ζ)": {"ζ = 0": [0, 0, 0, 44, 47, 55, 58, 61, 67, 75, 86, 94, 98, 100, 109, 113, 113, 116, 120, 126, 140, 156, 168, 174, 195, 195, 205, 205, 206, 208, 217, 218, 235, 243, 244, 249, 253, 273, 274, 281, 282, 294, 297, 305, 306, 315, 318, 320, 333, 347, 347, 354, 374, 379, 396, 398, 441, 442, 450, 490, 508, 529, 540, 549, 556, 586, 588, 632, 669], "ζ = 1/2*": [38, 41, 44, 48, 55, 59, 61, 68, 73, 74, 81, 89, 93, 100, 108, 112, 117, 123, 124, 128, 133, 158, 175, 175, 177, 181, 182, 202, 217, 224, 227, 229, 238, 238, 240, 241, 247, 262, 264, 280, 291, 293, 301, 302, 306, 319, 319, 330, 331, 340, 354, 363, 366, 372, 393, 408, 423, 430, 437, 478, 514, 534, 549, 553, 558, 571, 577, 634, 669], "ζ = 1": [19, 35, 41, 44, 47, 48, 62, 65, 67, 69, 71, 82, 92, 106, 111, 118, 120, 122, 124, 127, 137, 146, 171, 182, 188, 189, 199, 205, 209, 210, 216, 218, 237, 238, 246, 258, 259, 271, 274, 275, 276, 294, 296, 300, 303, 309, 316, 320, 331, 334, 343, 352, 376, 396, 398, 419, 421, 428, 447, 468, 520, 536, 543, 567, 577, 584, 591, 620, 669]}}, "density_of_states": {"bin_width_cm-1": 40, "percent_of_modes": [2, 11, 12, 5, 7, 12, 10, 9, 7, 4, 5, 2, 1, 5, 5, 1, 0, 1, 0]}, "mean_frequency_cm-1": 266, "mean_frequency_by_element_cm-1": {"Ca": 216, "Bi": 111, "O": 353}, "debye_temperature_of_the_mean_frequency_K": 511, "widest_gap_cm-1": 35, "branch_groups": [{"branches": 60, "range_cm-1": [0, 490], "kinetic_energy_percent": {"O": 51, "Bi": 29, "Ca": 20}}, {"branches": 8, "range_cm-1": [508, 634], "kinetic_energy_percent": {"O": 94}}, {"branches": 1, "range_cm-1": [669, 732], "kinetic_energy_percent": {"O": 96}}], "zero_point_energy_meV_per_atom": 49.5, "vibrational_free_energy_meV_per_atom": {"50 K": 49, "100 K": 46, "200 K": 32, "298 K": 8, "600 K": -102, "1000 K": -306}, "vibrational_entropy_J_per_K_mol_atoms": {"50 K": 3.1, "100 K": 8.5, "200 K": 18.7, "298 K": 26.6, "600 K": 42.5, "1000 K": 54.9}, "isochoric_heat_capacity_J_per_K_mol_atoms": {"50 K": 5.2, "100 K": 11.1, "200 K": 18.1, "298 K": 21.2, "600 K": 23.8, "1000 K": 24.5}, "isochoric_specific_heat_at_298_K_J_per_g_K": 0.3, "mean_on_site_force_constant_N_per_m": {"Ca": 122, "Bi": 258, "O": 139}, "rms_displacement_along_one_axis_at_298_K_Å": {"Ca": 0.09, "Bi": 0.087, "O": 0.114}, "rms_displacement_along_one_axis_at_0_K_Å": {"Ca": 0.048, "Bi": 0.032, "O": 0.063}, "rms_displacement_by_axis_at_298_K_Å": {"Ca": {"a": 0.098, "b": 0.089, "c": 0.082}, "Bi": {"a": 0.084, "b": 0.089, "c": 0.087}, "O": {"a": 0.124, "b": 0.116, "c": 0.101}}}, "measured": ["Measured: heat capacity 504.1 J/(mol K) (298.15 K).", "Measured: standard entropy 574.1 J/(mol K) (298.15 K, low-temperature heat capacity)."], "ground_state": {"method": "r²SCAN", "program": "dft", "energy_above_hull_meV_per_atom": 4, "magnetic_order": "none"}, "notes_on_the_results": {"notes": ["The zone's boundary is listed only where a wave doubles the cell. The softest mode there has 78% of its kinetic energy on Bi, 11% on Ca and 10% on O, and moves the atoms mostly along a. Bi moves furthest.", "The remaining notes are on the crystal's structure and ground state.", "The crystal's relaxation began in space group Pm with 23 atoms in the primitive cell, and ended within 0.03 Å of the higher symmetry of space group Amm2.", "Without spin–orbit coupling, a wide gap in r²SCAN of an oxide of Bi is typically within about 10% of the measured edge of absorption."]}, "run_times": {"this_property": ["r²SCAN single point (23 atoms, 96 k-points): 64 s on 4 vCPUs (AMD EPYC).", "r²SCAN single point, 172 runs: from 16 s (23 atoms, 96 k-points) to 96 s (46 atoms, 48 k-points) on 16 vCPUs (AMD EPYC), summing to 2.8 h.", "r²SCAN DFPT permittivity and Born charges with their ground state (23 atoms, 54 k-points, further k-points of its own for the field's response): 2.0 min on 16 vCPUs (AMD EPYC).", "phonopy, phonon spectrum and thermal properties from given force constants (23 atoms): 7 s on 4 vCPUs (AMD EPYC).", "phonopy, phonon density of states from given force constants (23 atoms): 4 s on 4 vCPUs (AMD EPYC).", "phonopy, phonon dispersion from given force constants (23 atoms): 2 s on 4 vCPUs (AMD EPYC).", "Together these used 45 vCPU-hours."]}}